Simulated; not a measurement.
{"formula": "Ti2NbGe6", "space_group": "C222", "property": "plasma frequency and Fermi velocity", "method": {"name": "r²SCAN", "program": "The DFT code and BoltzTraP2 26.3.1", "known_error": "In our tests on 28 metals, its plasma frequencies missed the measured ones by 13% in the median and were mostly too high, most of all in the magnets Fe and FeSn, at 1.7 and 2.6 times the measured."}, "notes": ["BoltzTraP2 interpolated the bands from 246 irreducible k-points. The sums over the Fermi surface are at 300 K, without spin–orbit coupling. The plasma frequency is Drude's, unscreened. All electrons are taken to have one mean free path λ, which isn't calculated. Correlations that make electrons heavier are left out."], "values": {"plasma_frequency_eV": 4.16, "rms_fermi_velocity_1e5_m_per_s": 5.81, "resistivity_times_mean_free_path_1e-16_ohm_m2": 17.6, "lowest_plasma_frequency_eV": 3.96, "highest_plasma_frequency_eV": 4.31, "resistivity_times_mean_free_path_along_best_axis_1e-16_ohm_m2": 16.2, "resistivity_times_mean_free_path_along_worst_axis_1e-16_ohm_m2": 20.5}, "structure": {"cell": {"a": 4.939, "b": 8.537, "c": 6.784}, "sites": [["Ti", "4k", 0.25, 0.25, 0.6673], ["Nb", "2a", 0, 0, 0], ["Ge", "4g", 0, 0.3333, 0], ["Ge", "8l", 0.2444, 0.417, 0.3352]], "relaxed_in": "r²SCAN", "starting_structure": "a calculated one from the Alexandria database"}, "ground_state": {"method": "r²SCAN", "program": "dft", "energy_above_hull_meV_per_atom": 35, "magnetic_order": "none"}, "notes_on_the_results": {"notes": ["The plasma frequency is 4.31 eV along b, 4.21 along a and 3.96 along c, with a root mean square of 4.16. On their own k-mesh, these sums have 0.31 states per eV and atom at the Fermi level.", "The resistivity times λ is 16.2 × 10⁻¹⁶ Ω m² along b, 16.5 along a and 20.5 along c, with a harmonic mean of 17.6."]}, "run_times": {"this_property": ["r²SCAN single point with band energies (9 atoms, 320 k-points, bands at 90 k-points): 26 s on 4 vCPUs (AMD EPYC).", "r²SCAN single point with band energies, 2 runs (9 atoms, 320 k-points): 14 s (bands at 246 k-points) and 19 s (bands at 320 k-points) on 16 vCPUs (AMD EPYC).", "BoltzTraP2, band interpolation and Boltzmann transport, 2 runs (9 atoms, 4 bands): 7 s (90 irreducible k-points) and 8 s (246 irreducible k-points) on 4 vCPUs (Intel Xeon).", "Together these used 12 vCPU-minutes."]}}